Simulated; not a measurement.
{"formula": "FeCuZn3", "space_group": "P2_1/m", "property": "orbital make-up of the electronic states", "method": {"name": "r²SCAN, with Löwdin's projections of the states", "program": "our DFT code", "known_error": "In our tests on 61 crystals, our DFT code and VASP agreed within 0.05 eV on a centre and 1 point on a share nine times in ten, but another choice of orbitals often changes a share by 10 to 60% of itself, and typically moves a centre by 0.1 eV, or by 0.3 for an early metal's d and 0.7 for a metal's p."}, "notes": ["Our DFT code projects the states on free atoms' orbitals, made orthogonal by Löwdin's method, and our own script averages over energy, so counts and shares are approximate.", "A shell's centre is the mean energy of the middle 80% of its filled states, over all its element's atoms, and its marks are the means around their 10% and 90% points. Its count includes its share of the bonds, so a formally empty shell has one too.", "In our tests against measurement (in arXiv:1505.05245 and arXiv:2007.11150), r²SCAN put the d states of Zn and Cd 1.6 to 3.2 eV too high.", "Energies are from the Fermi level, and states are counted down to −12 eV, or −17 for Zn 3d. A shell may have gaps between its marks, so its centre is a mean and needn't be a level. Weight in a distant band can pull a mark far out, and the centre too.", "Densities of states are of both spins, and are converged to about 5%, except beside narrow peaks and in dips. Those at the Fermi level are averaged over about 0.1 eV, so beside a steep edge they take in its tail.", "The remaining notes are on the crystal's structure and ground state.", "r²SCAN puts the magnetic metals Cr, Fe and Co too low in energy beside many of their compounds, so one that has been made can seem unstable, most of all where that element is among its competing phases.", "r²SCAN can give a metal moments that are too large, or that the real one lacks, and can choose the wrong order."], "caution": "Some of these results are doubtful; see the notes after them.", "values": {"filled_shells": {"Fe 3d": {"electrons_per_atom": 6.9, "centre_eV": -2.64, "lower_mark_eV": -4.5, "upper_mark_eV": -0.7}, "Cu 3d": {"electrons_per_atom": 9.8, "centre_eV": -3.44, "lower_mark_eV": -4.5, "upper_mark_eV": -2.6}, "Zn 3d": {"electrons_per_atom": 10.0, "centre_eV": -7.76, "lower_mark_eV": -8.4, "upper_mark_eV": -7.1}}, "states_at_the_fermi_level_per_eV_per_atom": 0.34, "mean_states_per_eV_per_atom_in_ranges_from_the_fermi_level": {"−1.5 to 0 eV": 0.48, "−0.3 to 0 eV": 0.36, "0 to 0.3 eV": 0.33, "0 to 1.5 eV": 0.39}, "shares_at_the_fermi_level_percent": {"Fe 3d": 45, "Cu 3d": 4, "Zn 3d": 1, "the rest": 49}, "states_at_the_fermi_level_per_eV_per_atom_of_its_element": {"Fe 3d": 0.76, "Cu 3d": 0.074, "Zn 3d": 0.008}}, "structure": {"cell": {"a": 4.656, "b": 4.205, "c": 6.948, "beta": 109.1}, "sites": [["Fe", "2e", 0.034, 0.25, 0.4121], ["Cu", "2e", 0.4358, 0.25, 0.2022], ["Zn", "2e", 0.2424, 0.25, 0.7997], ["Zn", "2e", 0.6379, 0.25, 0.5999], ["Zn", "2e", 0.8405, 0.25, 0.0093]], "relaxed_in": "r²SCAN", "starting_structure": "a calculated one from the Alexandria database"}, "ground_state": {"method": "r²SCAN", "program": "our DFT code", "energy_above_hull_meV_per_atom": 68, "magnetic_order": "antiferromagnetic"}, "notes_on_the_results": {"notes": ["Within 1.5 eV of the Fermi level the density of states, per eV and atom and averaged over about 0.1 eV, is highest (0.73) at −1.00 eV. Within 1.5 eV of the Fermi level it is lowest (0.31) at +0.60 eV.", "The rest of the states lies in shells that aren't named, such as most elements' outer s, or in no orbital, as between the atoms. At the Fermi level it is so large that the named shells are a poor description. Most metals' empty p shells aren't projected on, so their neighbours' counts and shares take in part of that weight."]}, "run_times": {"this_property": ["Our DFT code, r²SCAN single point with density of states (20 atoms, 216 k-points, 1,280-point k-mesh for the density of states, spin-polarised): 2.6 min on 16 vCPUs (AMD EPYC)."]}}